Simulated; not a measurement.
{"film": "amorphous In–Ga–Zn oxide (In:Ga:Zn = 5:1:3)", "defect": "an oxygen vacancy", "method": "Plane-wave PAW DFT in VASP 6.6.1, with the potentials In_d, Ga_d_GW, Zn, O and H, at 450 eV, in a periodic amorphous cell of about 72 metal atoms, made self-consistent at the one k-point (¼, ¼, ¼). Each run begins with a rough one in PBEsol, which in a charged cell gives a BRMIX warning, as it starts from neutral atoms. Every run is a single point at a structure that r²SCAN relaxed in our DFT code, in a cell that a learned potential had quenched. A defect's structure is a minimum from a search about one site. It needn't be the lowest there, nor its charge the stable one. The cell has one defect for about 100 O, and a uniform background cancels any charge. Its O are matched to the perfect film's by the least movement, which also names any vacant site, and a distance from the defect is from the nearest of that site and its H. The O K edge is the absorption of X-rays by one O's 1s electron, in the dipole approximation, as the mean of three polarisations. The cell is made self-consistent, without spin, with a whole 1s electron or half of one taken from that O and from the cell, in the meta-GGA r²SCAN or LAK. With that density held, the empty levels are found at four special k-points. A line's energy is its level, plus the cost in total energy of the whole hole in the same functional, plus one constant for each method, which puts crystalline ZnO's highest peak at 537.6 eV, the median of seven published spectra, which span 1.1 eV. Lines are Gaussians, 1 eV wide at half height, and there are no vibrations or excitations of a second electron. Everything is for 528 to 548 eV. The edge is where the cross-section first reaches 0.25 Mb, the mean energy is weighted by it, and a peak is a maximum that stands out by 3% of the highest. An initial-state shift is the depth of r²SCAN's 1s level with no hole, less the mean in the perfect cell. For that, the levels of the half of the atoms that lie furthest from the defect are aligned with the perfect cell's. The O is the hydroxyl's, or at a vacancy the one within 4 Å whose level the vacancy changes most, up or down. It's compared with the O at the same site of the perfect film. A film's spectrum would be the mean over all its O. The initial-state shifts aren't corrected for the charged defect's periodic images or background. In, Ga and Zn count as bonded to O within 2.65, 2.35 and 2.5 Å, and to H within 2.45, 2.2 and 2.25, and H to O within 1.3.", "film's_making": "The film is modelled by 6 cubic, periodic and stoichiometric cells of 168 atoms, with no surface and no hydrogen of their own. A learned potential cooled each from a melt, at 10 K/ps from 1,900 to 700 K, at no pressure. 2 more of this film's cells were dropped for beginning to crystallise. r²SCAN relaxed the cells to zero pressure, though a cube keeps a shear stress of about 1 GPa, and aged them: it put a vacancy (neutral, and +2) or a proton at each O, or a hydride beside each metal atom, relaxed, undid that and relaxed again, and kept any form that was over 0.04 eV lower with no O–O or metal–metal bond. A wider search can still find lower ones. A sputtered or ALD film isn't made so, and its structure may differ.", "known_errors": "At three sites in r²SCAN with a whole hole, a 3×3×3 mesh in place of the four k-points changed the cross-section by 1% on average, and moved the edge and peaks by at most 0.1 eV, though a faint peak can come or go. No larger cell was tried, and no second code has repeated a spectrum.", "lab_check": "Six measured peaks of crystalline β-Ga₂O₃, In₂O₃ and Mg(OH)₂ were compared with our nearest ones. On the scale that we had fixed beforehand, from the highest peaks of ZnO and MgO, r²SCAN's with a whole hole were 1.0 eV off on average, or 30% of the peaks' spacing, which misses our bar of 15%. That matched different peaks of MgO, so after seeing the spectra we set the scale here on ZnO alone. On it the miss is 0.5 eV (15%) with a whole hole in either functional, which is no fresh test. Half a hole does as well on the oxides, but gives no separate first peak in the hydroxide. The heights weren't checked, and we found no measured spectrum of a film like these or of a defect.", "series": "O K edges: oxygen vacancies in amorphous In–Ga–Zn oxide (In:Ga:Zn = 5:1:3)", "cell": {"name": "cell 3, site 125", "atoms_with_no_defect": "In40 Ga8 Zn24 O96", "side_Å": 12.96, "film's_density_g/cm³": 6.31}, "charge": "+2", "metals_about_the_vacant_site_in_the_perfect_film": "In4", "atoms_within_4_Å_of_the_defect_or_described_below,_by_their_numbers_in_this_cell,_xyz_in_Å": "the vacant site: 0.00 0.00 0.00; O 88: 1.92 0.11 -0.20; In 24: 0.91 -1.37 -1.29; O 119: -1.16 -1.33 -1.56; In 34: 1.14 2.06 -0.11; O 159: -0.90 2.18 -0.72; In 0: -1.99 0.57 -1.39; In 22: -0.69 0.31 2.47; O 166: 0.76 1.67 1.97; O 118: 0.58 -1.42 2.22; O 127: 0.54 -3.39 -0.71; O 137: -3.50 -0.07 -0.20; O 94: -2.24 1.64 2.15; O 91: 1.63 2.19 -2.23; O 147: 0.90 -0.71 -3.35; Zn 50: 2.66 -1.57 2.04; O 140: -1.89 -3.10 0.87; In 6: 0.18 -3.46 1.41; O 120: -1.78 0.69 -3.46; O 121: 2.91 -2.13 -1.66", "O": "atom 88", "is": "the most changed O within 4 Å", "neighbours_(and_how_many_O_each_metal_has)": "In at 2.09 Å (5 O), In at 2.11 Å (5 O), In at 2.15 Å (5 O)", "from_the_defect_Å": 1.93, "in_the_perfect_film": "In at 2.05 Å (5 O), In at 2.10 Å (6 O), In at 2.12 Å (6 O)", "moved_from_there_Å": 1.58, "initial-state_shift_in_r²SCAN_eV": 0.25, "of_which_the_change_from_the_perfect_film_eV": 0.77, "absorption_in_the_perfect_film": {"cross-section_in_Mb_at_every_0.5_eV_from_528_eV": {"r²SCAN, whole hole": "0.00 0.00 0.00 0.00 0.02 0.06 0.16 0.33 0.54 0.76 0.91 0.89 0.67 0.53 0.51 0.55 0.70 0.80 0.72 0.62 0.56 0.60 0.67 0.66 0.63 0.60 0.58 0.53 0.46 0.43 0.41 0.39 0.36 0.33 0.33 0.31 0.29 0.29 0.29 0.31 0.31", "r²SCAN, half a hole": "0.00 0.00 0.00 0.02 0.05 0.12 0.22 0.36 0.54 0.72 0.92 0.92 0.73 0.63 0.59 0.66 0.82 0.89 0.84 0.70 0.66 0.74 0.79 0.80 0.78 0.76 0.73 0.68 0.62 0.55 0.51 0.48 0.43 0.41 0.37 0.34 0.33 0.32 0.34 0.35 0.34", "LAK, whole hole": "0.00 0.00 0.00 0.00 0.02 0.06 0.17 0.34 0.54 0.73 0.86 0.86 0.67 0.53 0.51 0.54 0.69 0.78 0.69 0.59 0.53 0.57 0.66 0.66 0.62 0.58 0.56 0.53 0.47 0.43 0.41 0.38 0.34 0.32 0.32 0.31 0.29 0.28 0.29 0.30 0.30"}, "peaks_in_eV_(and_Mb)": {"r²SCAN, whole hole": "533.2 (0.93), 536.5 (0.80), 539.1 (0.68)", "r²SCAN, half a hole": "533.2 (0.96), 536.5 (0.89), 539.4 (0.80)", "LAK, whole hole": "533.2 (0.89), 536.4 (0.78), 539.2 (0.68)"}, "edge_eV": {"r²SCAN, whole hole": 531.29, "r²SCAN, half a hole": 531.12, "LAK, whole hole": 531.25}, "mean_energy_eV": {"r²SCAN, whole hole": 538.35, "r²SCAN, half a hole": 538.5, "LAK, whole hole": 538.35}}, "absorption_with_the_defect": {"cross-section_in_Mb_at_every_0.5_eV_from_528_eV": {"r²SCAN, whole hole": "0.00 0.00 0.00 0.00 0.02 0.07 0.21 0.52 0.83 0.94 0.93 0.82 0.65 0.59 0.59 0.61 0.66 0.68 0.62 0.57 0.54 0.50 0.48 0.47 0.47 0.50 0.50 0.47 0.46 0.43 0.41 0.36 0.31 0.28 0.29 0.32 0.36 0.39 0.42 0.42 0.41", "r²SCAN, half a hole": "0.00 0.00 0.00 0.01 0.05 0.13 0.29 0.53 0.73 0.91 1.08 1.01 0.86 0.76 0.70 0.71 0.77 0.77 0.75 0.74 0.68 0.63 0.58 0.56 0.60 0.63 0.60 0.58 0.54 0.51 0.46 0.40 0.36 0.35 0.37 0.39 0.40 0.42 0.43 0.42 0.43", "LAK, whole hole": "0.00 0.00 0.00 0.00 0.02 0.08 0.25 0.58 0.84 0.90 0.90 0.78 0.63 0.56 0.57 0.62 0.66 0.65 0.59 0.54 0.52 0.48 0.47 0.46 0.46 0.49 0.49 0.47 0.46 0.43 0.40 0.35 0.30 0.28 0.29 0.32 0.36 0.39 0.41 0.42 0.40"}, "peaks_in_eV_(and_Mb)": {"r²SCAN, whole hole": "532.7 (0.94), 536.3 (0.68), 540.7 (0.51)", "r²SCAN, half a hole": "533.1 (1.08), 536.3 (0.78), 540.4 (0.63)", "LAK, whole hole": "532.8 (0.91), 536.2 (0.67), 540.7 (0.50)"}, "edge_eV": {"r²SCAN, whole hole": 531.08, "r²SCAN, half a hole": 530.9, "LAK, whole hole": 530.99}, "mean_energy_eV": {"r²SCAN, whole hole": 538.21, "r²SCAN, half a hole": 538.2, "LAK, whole hole": 538.17}}, "change_from_the_perfect_film_eV": {"edge": {"r²SCAN, whole hole": -0.21, "r²SCAN, half a hole": -0.22, "LAK, whole hole": -0.26}, "mean energy": {"r²SCAN, whole hole": -0.15, "r²SCAN, half a hole": -0.3, "LAK, whole hole": -0.18}}, "run_times": ["r²SCAN ground state, with core levels and field gradients, in VASP, 2 runs (167 to 168 atoms): 543 to 702 s each on 16 vCPUs (AMD EPYC, Intel Xeon).", "r²SCAN single point with a core hole, and its absorption at that density, in VASP, 2 runs (167 to 168 atoms): 2,404 to 2,916 s each on 16 vCPUs (AMD EPYC, Intel Xeon).", "r²SCAN single point with half a core hole, and its absorption at that density, in VASP, 2 runs (167 to 168 atoms): 1,469 to 2,399 s each on 16 vCPUs (AMD EPYC).", "LAK single point with a core hole, and its absorption at that density, in VASP, 2 runs (167 to 168 atoms): 2,245 to 2,817 s each on 16 vCPUs (AMD EPYC, Intel Xeon).", "LAK ground state, with core levels and field gradients, in VASP, 2 runs (167 to 168 atoms): 601 to 1,086 s each on 16 vCPUs (AMD EPYC)."]}